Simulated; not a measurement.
{"formula": "Ra2CaCu2HgO6", "space_group": "P4/mmm", "property": "band gap", "method": {"name": "HSE06, without phonons or spin–orbit coupling, but for the values that name the coupling", "program": "dft", "known_error": "In our tests on nine magnetic oxides of copper, HSE06's gap was always wider than the measured one, by 1.4 eV on average."}, "notes": ["Whether the gap is direct is judged in the zone of the magnetic cell, which is twice as large as the crystal's primitive cell and folds its bands.", "That is with the moments along c, and is only an estimate, since a magnet's band edges may be other states in the two methods.", "The remaining notes are on the crystal's structure and ground state.", "Nearly all the compounds of Ra from which the hull is built are copies of like elements' compounds, so a missing competing phase is likelier than usual.", "r²SCAN binds monovalent Cu in oxides too weakly against divalent Cu and the metal, by about 0.1 eV for each Cu atom in our test against measurement. So it makes Cu₂O unstable against CuO and Cu, though the real one is stable.", "r²SCAN can choose the wrong magnetic order, or give one to a crystal that really has none."], "structure": {"cell": {"a": 3.894, "c": 13.12}, "sites": [["Ra", "2g", 0, 0, 0.2714], ["Ca", "1a", 0, 0, 0], ["Cu", "2h", 0.5, 0.5, 0.1126], ["Hg", "1d", 0.5, 0.5, 0.5], ["O", "2h", 0.5, 0.5, 0.3497], ["O", "4i", 0, 0.5, 0.1179]], "relaxed_in": "r²SCAN", "starting_structure": "a guess, made by putting other elements into another crystal's structure, with its cell estimated from like compounds, by learned potentials and a fit to DFT's volumes"}, "values": {"band_gap_eV": 1.64, "gap_type": "indirect", "least_direct_gap_eV": 2.49, "band_gap_with_spin_orbit_eV": 1.63, "sizes_of_the_largest_moments_within_atomic_spheres_μB": {"Cu": 0.65}}, "ground_state": {"method": "r²SCAN", "program": "dft", "energy_above_hull_meV_per_atom": 1, "band_gap_eV": 0.24, "band_gap_with_spin_orbit_eV": 0.24, "magnetic_order": "antiferromagnetic"}, "notes_on_the_results": {"notes": ["The gap with spin–orbit coupling is HSE06's, less the 0.01 eV that the coupling takes from the gap in r²SCAN on this structure."]}, "run_times": {"this_property": ["HSE06 single point with band energies, 2 runs (24 atoms, 18 k-points, spin-polarised): 29 s (bands at 3 k-points) and 33 s (bands at 5 k-points) on 32 vCPUs."]}}